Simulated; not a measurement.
{"formula": "Cs5KBi2", "space_group": "P-6m2", "property": "effective masses", "method": {"name": "r²SCAN+rVV10 without spin–orbit coupling or phonons, as the bare bands' conductivity masses, averaged over each edge's carriers at 300 K", "program": "The DFT code and BoltzTraP2 26.3.1", "known_error": "Our tests don't cover masses that fail their checks, or that are from a gap under 0.1 eV."}, "notes": ["Carrier masses, by BoltzTraP2 on the DFT code's bands in r²SCAN+rVV10 without spin–orbit coupling, whose gap is 0.07 eV. They are averaged over the carriers in all of a band edge's valleys at 300 K, with one relaxation time. The figures in these notes are only a guide, and aren't given as values.", "The remaining notes are on the crystal's structure and ground state.", "Without spin–orbit coupling, the gap in r²SCAN+rVV10 of a compound of Pb, Bi or Po can be far wider than the real one, as it is in PbTe and Bi₂Te₃."], "caution": "Some of these results are doubtful; see the notes after them.", "values": {"electron_mass_mₑ": null, "hole_mass_mₑ": null}, "structure": {"cell": {"a": 6.49, "c": 11.88}, "sites": [["Cs", "1a", 0, 0, 0], ["Cs", "2h", "1/3", "2/3", 0.3337], ["Cs", "2i", "2/3", "1/3", 0.1647], ["K", "1b", 0, 0, 0.5], ["Bi", "1c", "1/3", "2/3", 0], ["Bi", "1f", "2/3", "1/3", 0.5]], "relaxed_in": "r²SCAN+rVV10", "starting_structure": "a calculated one from the Open Quantum Materials Database"}, "ground_state": {"method": "r²SCAN+rVV10", "program": "dft", "energy_above_hull_meV_per_atom": 24, "magnetic_order": "none"}, "notes_on_the_results": {"notes": ["Electrons, whose edge lies at Γ: 0.19 mₑ in the ab plane and 0.15 along c, with a harmonic mean of 0.17. Their density-of-states mass, with all bands and valleys, is 0.16 mₑ. At the edge's own wavevector, the next band lies 1.93 eV higher. Among the states within 0.1 eV of the edge, that vertical distance falls to about 1.70 eV.", "Holes, whose edge lies at H: 2.26 mₑ in the ab plane and 3.94 along c, with a harmonic mean of 2.64. Their density-of-states mass, with all bands and valleys, is 4.16 mₑ. At the edge's own wavevector, the next band lies 0.31 eV lower. Among the states within 0.1 eV of the edge, that vertical distance falls to about 0.23 eV.", "With a gap under 0.1 eV the masses are unsure, since a slight error in the levels could close it, or change a light mass greatly.", "The remaining notes are on the crystal's structure and ground state.", "Spin–orbit coupling takes the ground state's density of states at the Fermi level from 0.00 to 0.17 per eV per atom."]}, "run_times": {"this_property": ["r²SCAN+rVV10 single point with band energies, 3 runs (8 atoms, 144 k-points): from 36 s to 38 s (both of those: bands at 25 k-points) on 4 vCPUs (Intel Xeon), summing to 1.9 min.", "r²SCAN+rVV10 single point with band energies, 3 runs (8 atoms, 144 k-points): from 8 s (bands at 118 k-points) to 16 s (bands at 320 k-points) on 16 vCPUs (AMD EPYC), summing to 37 s.", "BoltzTraP2, band interpolation and Boltzmann transport (8 atoms, 5 bands, 152 irreducible k-points): 7 s on 4 vCPUs (AMD EPYC).", "Together these used 18 vCPU-minutes."]}}